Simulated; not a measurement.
{"formula": "Ca2Ni21B6", "space_group": "Fm-3m", "property": "Bader charges", "method": {"name": "r²SCAN, with Bader's analysis of the density", "program": "our DFT code", "known_error": "In our tests on over 100 crystals, our DFT code's and VASP's mean charges of an element differed by 0.01 e in the median, and by about 0.3 e at most, in perchlorates, where our DFT code's match a calculation with all the electrons."}, "notes": ["Sites are numbered by element in the order of the structure's list, and are given only where an element's atoms differ by 0.05 e or more.", "A Bader charge is not an oxidation state: in a salt it's usually smaller, and in an alloy it also counts how the atoms share the space.", "Our own script averages the atoms' charges, and gives any maximum of the density on a bond between two like atoms of a non-metal or metalloid to those atoms.", "Electrons between the atoms, as in an electride, count as an atom's unless the density has a maximum there."], "caution": "The crystal's structure or ground state is in some doubt; see the notes after the results.", "values": {"mean_charges_e": {"Ca": 1.22, "Ni": -0.02, "B": -0.32}, "charges_of_unlike_sites_e": {"Ni1": 0.16, "Ni2": 0.01, "Ni3": -0.06}, "mean_basin_volumes_Å3": {"Ca": 10.6, "Ni": 10.9, "B": 7.3}}, "structure": {"cell": {"a": 10.561}, "sites": [["Ca", "8c", 0.25, 0.25, 0.25], ["Ni", "4a", 0, 0, 0], ["Ni", "32f", 0.3877, 0.3877, 0.3877], ["Ni", "48h", 0, 0.1676, 0.1676], ["B", "24e", 0.2722, 0, 0]], "relaxed_in": "r²SCAN", "starting_structure": "a calculated one from the Materials Project"}, "ground_state": {"method": "r²SCAN", "program": "our DFT code", "energy_above_hull_meV_per_atom": 40, "magnetic_order": "antiferromagnetic", "kind_of_order_is_decided_in_this_method": false}, "notes_on_the_results": {"notes": ["The remaining notes are on the crystal's structure and ground state.", "The magnetic order is undecided, since the lowest states are too close to rank with confidence. DFT often gives a metal weak moments that the real one lacks, so this one's may not be real.", "In its magnetic order, a distortion shifts atoms by up to 0.02 Å, which is averaged out in the structure that is given."]}, "run_times": {"this_property": ["Our DFT code, r²SCAN single point with Bader charges (116 atoms, 128 k-points, spin-polarised): 22 min on 32 vCPUs (AMD EPYC)."]}}